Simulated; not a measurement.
{"formula": "CdZnTe2", "space_group": "Cm", "property": "phonon spectrum", "method": {"name": "harmonic phonons by finite displacements in r²SCAN+rVV10", "program": "The DFT code for the forces and phonopy 4.13 for the dynamical matrices, with our own scripts for the force constants, their interpolation and the sums", "known_error": "In our tests of r²SCAN on insulators without moments, the highest optical frequency at Γ, without any longitudinal shift, was typically 1.3% from the measured one (91 crystals) and the entropy at 298 K 1.2% (62), with nine in ten within about 6 and 4%, but one soft polar mode was 30% too low. Those tests had phonopy's usual interpolation, and not this one, which hasn't been tested against measurement. It's least sure for the softest sound waves, which it can make too stiff or too soft, and so for the displacements, above all in layers, chains or molecules."}, "notes": ["The force constants are from frozen waves at 6 distinct wavevectors, on a superlattice that is at least 8 Å across. One further wave was calculated apart, and the interpolation doesn't use it.", "The LO–TO splitting is from Born charges and ε∞ found by perturbation theory with r²SCAN.", "The optical frequencies at Γ are without the shift of the longitudinal modes.", "On a superlattice under 10 Å across the displacements may be off by 5% or more, since it has few of the long waves on which they rest.", "The sums over the modes are given whether or not the crystal survives to each temperature, and leave out anharmonicity and thermal expansion.", "An instability between the calculated wavevectors could be missed, as could a weak one to a uniform strain.", "The Debye temperature is that of a Debye spectrum with the same mean frequency, and can lie far from the usual one, which rests on the sound waves.", "Wavevectors q are in the reciprocal axes of the conventional cell.", "The values leave out spin–orbit coupling.", "The remaining notes are on the crystal's structure and ground state.", "The gap in r²SCAN+rVV10 is typically 20 to 30% too narrow, by our tests.", "With spin–orbit coupling a gap in r²SCAN+rVV10 is usually too narrow, so it needn't be nearer the real one than the gap without."], "structure": {"cell": {"a": 14.74, "b": 4.433, "c": 7.747, "beta": 99.74}, "sites": [["Cd", "2a", 0, 0, 0], ["Cd", "2a", 0.2449, 0, 0.7371], ["Zn", "2a", 0.4938, 0, 0.4858], ["Zn", "2a", 0.7488, 0, 0.2468], ["Te", "2a", 0.1938, 0, 0.0712], ["Te", "2a", 0.4383, 0, 0.7911], ["Te", "2a", 0.6753, 0, 0.5347], ["Te", "2a", 0.9306, 0, 0.3174]], "relaxed_in": "r²SCAN+rVV10", "starting_structure": "a calculated one from the Alexandria database"}, "values": {"has_imaginary_modes": false, "highest_frequency_cm-1": 196, "optical_frequencies_at_gamma_cm-1": [30, 33, 42, 46, 56, 59, 113, 116, 125, 146, 147, 148, 148, 150, 154, 168, 170, 171, 174, 178, 180], "highest_longitudinal_frequency_at_gamma_cm-1": 196, "frequencies_at_zone_boundary_cm-1": {"q = (1, 0, 0)": [26, 27, 28, 28, 34, 35, 42, 45, 81, 82, 123, 138, 145, 146, 148, 150, 152, 154, 168, 170, 173, 176, 187, 187], "q = (1, 0, 1/2)": [30, 33, 39, 41, 42, 48, 49, 53, 89, 94, 100, 104, 146, 148, 148, 149, 159, 161, 167, 169, 178, 181, 182, 185], "q = (0, 0, 1/2)": [30, 32, 35, 36, 41, 48, 60, 63, 70, 74, 111, 124, 144, 146, 146, 148, 154, 161, 167, 169, 174, 178, 184, 190], "q = (1/2, 1/2, 1/2)": [32, 33, 37, 41, 43, 47, 60, 62, 113, 115, 123, 137, 145, 147, 149, 151, 157, 158, 165, 167, 169, 170, 178, 180], "q = (1/2, 1/2, 0)": [38, 42, 48, 52, 55, 55, 62, 64, 104, 111, 120, 125, 138, 144, 148, 150, 161, 162, 166, 168, 170, 172, 177, 180]}, "dispersion_cm-1": {"(ζ, 0, 0)": {"ζ = 0": [0, 0, 0, 30, 33, 42, 46, 56, 59, 113, 116, 125, 146, 147, 148, 148, 154, 160, 168, 169, 172, 174, 178, 195], "ζ = 1/4*": [9, 9, 22, 30, 33, 41, 46, 54, 56, 113, 119, 123, 146, 147, 148, 148, 155, 160, 168, 170, 172, 174, 178, 195], "ζ = 1/2*": [17, 17, 29, 33, 39, 41, 46, 46, 52, 109, 119, 128, 146, 147, 148, 148, 155, 157, 168, 170, 172, 175, 180, 193], "ζ = 3/4*": [23, 24, 29, 31, 37, 38, 44, 45, 65, 97, 122, 134, 145, 146, 148, 149, 154, 155, 168, 170, 173, 175, 183, 190], "ζ = 1": [26, 27, 28, 28, 34, 35, 42, 45, 81, 82, 123, 138, 145, 146, 148, 150, 152, 154, 168, 170, 173, 176, 187, 187]}, "(0, ζ, 0)": {"ζ = 0": [0, 0, 0, 30, 33, 42, 46, 56, 59, 113, 116, 125, 146, 148, 148, 151, 153, 154, 169, 171, 174, 178, 180, 189], "ζ = 1/4*": [25, 36, 39, 44, 47, 57, 59, 68, 69, 116, 119, 121, 141, 143, 148, 150, 157, 159, 167, 169, 172, 176, 179, 183], "ζ = 1/2*": [37, 40, 46, 52, 57, 59, 61, 64, 102, 115, 116, 127, 136, 147, 148, 151, 161, 162, 165, 168, 170, 172, 177, 179], "ζ = 3/4*": [34, 35, 39, 43, 47, 50, 62, 65, 89, 90, 120, 127, 142, 142, 149, 152, 158, 159, 167, 169, 173, 174, 182, 183], "ζ = 1": [26, 27, 28, 28, 34, 35, 42, 45, 81, 82, 123, 138, 145, 146, 148, 150, 152, 154, 168, 170, 173, 176, 187, 187]}, "(0, 0, ζ)": {"ζ = 0": [0, 0, 0, 30, 33, 42, 46, 56, 59, 114, 116, 125, 146, 147, 148, 150, 153, 155, 168, 169, 173, 178, 180, 192], "ζ = 1/8*": [10, 10, 19, 31, 37, 42, 47, 54, 60, 107, 120, 124, 145, 147, 148, 150, 153, 156, 168, 169, 174, 177, 180, 192], "ζ = 1/4*": [19, 19, 32, 38, 42, 44, 47, 52, 62, 97, 117, 126, 143, 146, 148, 149, 153, 158, 168, 169, 175, 178, 181, 191], "ζ = 3/8*": [26, 27, 33, 41, 41, 48, 55, 57, 63, 86, 113, 125, 143, 146, 147, 148, 154, 160, 167, 169, 175, 178, 183, 190], "ζ = 1/2": [30, 32, 35, 36, 41, 48, 60, 63, 70, 74, 111, 124, 144, 146, 146, 148, 154, 161, 167, 169, 174, 178, 184, 190]}}, "density_of_states": {"bin_width_cm-1": 10, "percent_of_modes": [0, 1, 2, 10, 10, 7, 5, 1, 1, 2, 3, 5, 4, 2, 11, 12, 9, 13, 4, 0]}, "mean_frequency_cm-1": 114, "mean_frequency_by_element_cm-1": {"Cd": 98, "Zn": 135, "Te": 112}, "debye_temperature_of_the_mean_frequency_K": 219, "widest_gap_cm-1": 0, "zero_point_energy_meV_per_atom": 21.2, "vibrational_free_energy_meV_per_atom": {"50 K": 20, "100 K": 12, "200 K": -17, "298 K": -57, "600 K": -226, "1000 K": -509}, "vibrational_entropy_J_per_K_mol_atoms": {"50 K": 8.7, "100 K": 19.7, "200 K": 34.8, "298 K": 44.3, "600 K": 61.4, "1000 K": 74.1}, "isochoric_heat_capacity_J_per_K_mol_atoms": {"50 K": 11.8, "100 K": 19.5, "200 K": 23.3, "298 K": 24.2, "600 K": 24.8, "1000 K": 24.9}, "isochoric_specific_heat_at_298_K_J_per_g_K": 0.223, "mean_on_site_force_constant_N_per_m": {"Cd": 81, "Zn": 82, "Te": 114}, "rms_displacement_along_one_axis_at_298_K_Å": {"Cd": 0.148, "Zn": 0.136, "Te": 0.122}, "rms_displacement_along_one_axis_at_0_K_Å": {"Cd": 0.048, "Zn": 0.051, "Te": 0.041}, "rms_displacement_by_axis_at_298_K_Å": {"Cd": {"a": 0.149, "b": 0.151, "c": 0.144}, "Zn": {"a": 0.132, "b": 0.137, "c": 0.138}, "Te": {"a": 0.12, "b": 0.124, "c": 0.122}}}, "ground_state": {"method": "r²SCAN+rVV10", "program": "dft", "energy_above_hull_meV_per_atom": 8, "magnetic_order": "none"}, "notes_on_the_results": {"notes": ["For the interpolation, each force constant, apart from the dipoles' part, which is summed by Ewald's method, is shared among its pair's periodic images, with weights that fall as the seventh power of their distance, and the shares are then adjusted to meet Born and Huang's conditions of rotational invariance and zero stress. That leaves the modes at the superlattice's own wavevectors as they were calculated.", "Calculated apart, the lowest mode is 17 cm⁻¹ at q = (1/8, 1/8, 1/8), where the interpolation gives 13.", "The zone's boundary is listed only where a wave doubles the cell. The softest mode there has 50% of its kinetic energy on Te and 45% on Cd, and moves the atoms mostly along b. Cd moves furthest.", "The spectrum has no gap wider than 6 cm⁻¹.", "The dispersion's lines are in the reciprocal axes of the conventional cell, and run from Γ up to the wave that doubles the primitive cell. A point with * is interpolated, which is least sure for the lowest branches, and can make a real mode imaginary, or an imaginary one real. At ζ = 0 the longitudinal modes have their shift for that direction. On a superlattice under 10 Å across, a low mode with * can be off by half or more, as one was in our test of HfVGe."]}, "run_times": {"this_property": ["r²SCAN+rVV10 single point, 34 runs (8 atoms, 96 k-points): 23 to 37 s each on 4 vCPUs, summing to 18 min.", "r²SCAN+rVV10 single point, 122 runs: from 16 s (16 atoms, 48 k-points) to 3.6 min (64 atoms, 12 k-points) on 16 vCPUs, summing to 77 min.", "r²SCAN DFPT permittivity and Born charges with their ground state (8 atoms, 96 k-points, 432-point k-mesh for the density and further k-points of its own for the field's response): 2.3 min on 16 vCPUs (AMD EPYC).", "phonopy, phonon spectrum and thermal properties from given force constants (8 atoms): 2 s on 4 vCPUs (AMD EPYC).", "phonopy, phonon spectrum and thermal properties from given force constants (8 atoms): 17 s on 1 vCPU (Intel Xeon).", "phonopy, phonon density of states from given force constants (8 atoms): 5 s on 1 vCPU (Intel Xeon).", "phonopy, phonon dispersion from given force constants (8 atoms): 1 s on 1 vCPU (Intel Xeon).", "Together these used 22 vCPU-hours."]}}